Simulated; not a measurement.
{"fragment": "cyclo[CH2CH2CHCHCH]", "formula": "C5H7", "face": "RuAl(110)", "about": "Part of a network of reactions for the thermal atomic layer deposition of RuAl on itself. The slab was cut from the crystal at rev-vdW-DF2's lattice (a = 2.993 Å), and is 6.3 Å thick, with its lowest 50% of atoms held and Al and Ru outermost. In rev-vdW-DF2 its surface energy is 42% above that of the lowest face that was tried, (100), at chemical potentials midway between those of the film's equilibria with its two neighbouring solids. In rev-vdW-DF2's tests of this slab with Cl, CO and an adatom, a finer k-mesh than the energies' moved an energy of adsorption by up to 0.007 eV (0.4%), a wider cell (where the site was the same) by 0.01 eV (0.6%), and more held layers by 0.05 eV (2.7%), where the percentages are of those energies' mean size. The clean slab has no moment in rev-vdW-DF2, but r²SCAN+rVV10 has a magnetic state that is 1 meV an atom lower, which isn't used.", "method": "Plane-wave PAW DFT. rev-vdW-DF2 made the structures and vibrations, from starts that learned potentials proposed, and r²SCAN+rVV10, optB88-vdW and RPBE are single points on those structures. optB88-vdW is close kin to rev-vdW-DF2, so their agreement shows little, and RPBE has no dispersion, so it binds large fragments too weakly. A star marks what is adsorbed. Each fragment is alone in its cell on a clean face, where a film that grows is crowded and rough. Energies are electronic, with no zero-point energy unless they say so. The slab is Al32Ru32, with its lowest 32 atoms held, in a cell of 1.01 nm² by 22.5 Å, with a dipole correction. Its k-mesh is 2×2 shifted for structures and 3×3 for energies, which are extrapolated from a Gaussian smearing of 0.2 eV. Each energy had a search for lower electronic states. rev-vdW-DF2's also tested for a magnet, and the other methods have spin only where it found one. Free molecules and solids were relaxed in rev-vdW-DF2 too, in cells and meshes of their own, and each method has one cutoff for them and the slab. Atoms count as bonded within 1.22 times the sum of their covalent radii plus 0.1 Å, and hollows of different stacking aren't told apart. Wavenumbers are with the slab held still, so by the reduced mass the stretch of a bond to one of its atoms is too low, by up to about half where that atom is much the lighter.", "search": "The learned potential PET-MAD relaxed 112 starts, which were made by docking it at random sites. It then tried 96 changes to the lowest. Another learned potential relaxed 144 more starts. DFT relaxed 5 of the proposed structures.", "known_errors": ["Against 9 binding energies of H, O and small molecules on Ru, Rh and Ir, derived from measurements, the mean absolute error was 0.33 eV (29% of the mean size) in rev-vdW-DF2, 0.49 (43%) in r²SCAN+rVV10, 0.33 (29%) in optB88-vdW and 0.29 (25%) in RPBE. In rev-vdW-DF2, all of them were too strong. RPBE's error is mostly that of NH₃ and two alkanes, which it binds too weakly or not at all. In rev-vdW-DF2, 7 differences between them of over 0.2 eV (0.61 on average) were 25% off, and 100% had the right sign. So rev-vdW-DF2 missed our pass mark (0.2 eV and 25%, with differences under 50% off and 85% right in sign). Trends between faces are barely tested. No measured case had a halogen, a precursor or a large ligand, or was on Mo or a compound.", "A random 75 early fragments were searched again, about three times as hard and from another seed. In rev-vdW-DF2 that found a state over 0.1 eV lower (3% of a mean formation energy) in 6 of them, by at most 0.8 eV. The larger ones among them had had about 50 to 65 starts on PET-MAD, where later ones have 112."], "first_starts_that_became_something_else_on_PET-MAD": {"cyclo[CCHCH2CH2CH]* + H*": 4, "cyclo[CCH2CH2CHCH]* + H*": 2, "[CH]1[CH]2[CH2][CH2][CH]12*": 1, "CCH2CH2CHC* + 2 H*": 1}, "formation_energy_eV": {"reaction": "5 CH4(g) → cyclo[CH2CH2CHCHCH]* + 6.5 H2(g)", "rev-vdW-DF2": 3.75, "r²SCAN+rVV10": 4.22, "optB88-vdW": 3.88, "RPBE": 5.49, "range": "1.74 eV, 40% of their mean size (0.47 eV without RPBE)", "signs": "agree"}, "in_rev-vdW-DF2": {"bonded": "C to 1 Ru (×2); C to 2 Ru; H to 1 Ru", "bonds_to_the_slab_Å": {"C1–Ru(s)": [2.12], "C3–Ru(s)": [2.29, 2.32], "H4–Ru(s)": [1.96], "C11–Ru(s)": [2.25]}, "own_bonds_Å": {"C1–C3": 1.46, "C3–H4": 1.16, "C3–C5": 1.54, "C5–C8": 1.55, "C1–C11": 1.44, "C8–C11": 1.52}, "bader_charge_e": -0.39, "bader_charges_e": {"C1": -0.15, "C3": -0.25, "C5": 0.03, "C8": 0.04, "C11": -0.11}, "work_function_eV": {"clean": 4.91, "with_it": 4.22}, "d_band_centre_of_the_bonded_atoms_when_clean_eV": -0.83, "largest_move_of_a_slab_atom_Å": 0.33, "wavenumbers_cm-1": "71 88 113 225 226 330 334 568 673 696 794 826 851 874 890 930 978 989 1049 1110 1144 1164 1180 1220 1252 1303 1335 1428 1443 2366 2874 2907 2926 2941 3038 3062", "poses_and_their_eV_above_it_on_the_structures_mesh": [["C to 1 Ru (×2); C to 2 Ru; H to 1 Ru", 0.0], ["C to 1 Ru (×3); H to 1 Ru; C to 1 Al and 1 Ru", 0.04], ["C to 1 Ru (×3)", 0.09], ["C to 2 Ru; C to 1 Ru (×2)", 0.19]], "structure_Å": "C1 0.00 0.00 2.23; H2 0.78 -0.73 2.46; C3 -1.40 -0.31 1.94; H4 -1.70 -1.42 2.00; C5 -2.24 0.64 2.82; H6 -2.49 0.12 3.76; H7 -3.20 0.94 2.37; C8 -1.29 1.84 3.08; H9 -1.70 2.79 2.69; H10 -1.14 1.98 4.17; C11 0.03 1.42 2.44; H12 0.95 1.94 2.72; Ru(s) -0.29 0.83 0.30; Ru(s) -1.94 -1.56 0.07"}, "run_times": ["a search for a fragment's poses with the learned potential PET-MAD (76 atoms): 424 s on 16 vCPUs (Intel Xeon).", "relaxations with a learned potential, and not DFT (76 atoms): 13 s on one shared H100.", "rev-vdW-DF2 relaxation of a slab, 6 runs (64 to 76 atoms): 22 to 107 s each on 16 vCPUs (AMD EPYC, Intel Xeon).", "rev-vdW-DF2 single point on a slab, with a search for lower electronic states, 4 runs (64 to 76 atoms): 40 to 566 s each on 16 vCPUs (AMD EPYC, Intel Xeon).", "r²SCAN+rVV10 single point on a slab, with a search for lower electronic states, 2 runs (64 to 76 atoms): 60 to 133 s each on 16 vCPUs (AMD EPYC, Intel Xeon).", "optB88-vdW single point on a slab, with a search for lower electronic states, 2 runs (64 to 76 atoms): 36 to 61 s each on 16 vCPUs (Intel Xeon).", "RPBE single point on a slab, with a search for lower electronic states, 2 runs (64 to 76 atoms): 22 to 25 s each on 16 vCPUs (AMD EPYC, Intel Xeon).", "rev-vdW-DF2 force constants of an adsorbate by finite differences in the DFT code, 2 runs (76 atoms): 270 to 485 s each on 16 vCPUs (AMD EPYC, Intel Xeon)."]}